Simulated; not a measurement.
{"series": "Loss of iBu from Sb(iBu)Z2 as a radical, in the gas", "what_changes": "the ligand Z, which stays", "about": "These values are gathered from the members' own records, and the series may have further members that aren't given here. A pair of members is compared in the methods that have both. The methods disagree on it if two put it in opposite orders, each by more than any stated margin, and it's otherwise too close to tell if one is within that margin. Signs are counted likewise. A percentage is null where the mean size is within the margin. Agreement between methods doesn't show that they're right.", "quantities": [{"quantity": "the reaction's enthalpy at 298 K, in kJ/mol", "methods_and_checks": ["Single points, in Gaussian bases, on PBE0-D3(BJ) structures, with shared vibrational and spin–orbit terms. CCSD(T) is in a triple-zeta basis, with MP2's correction to quadruple zeta. A member may never have been made. The check that follows covers only the members that are marked as within it. On 36 measured main-group bond enthalpies (nearly all to H, halogens or alkyls, and none of them to Ga or In), ωB97M-V is off by a mean of 10 kJ/mol (3.1%), and passes the marks that were set beforehand."], "members": [{"member": "SbH2(iBu) (Z = H)", "note": "It's within the check.", "ωB97M-V": 226.2, "PBE0-D3(BJ)": 222.3, "r²SCAN-D4": 205.1, "ωB97M(2)": 235.1, "CCSD(T)": 230.4}, {"member": "SbMe2(iBu) (Z = Me)", "note": "It's within the check.", "ωB97M-V": 238.1, "PBE0-D3(BJ)": 231.3, "r²SCAN-D4": 215.1, "ωB97M(2)": 246.7, "CCSD(T)": 242.5}, {"member": "Sb(iBu)3 (Z = iBu, isobutyl)", "note": "It's within the check.", "ωB97M-V": 239.3, "PBE0-D3(BJ)": 231.9, "r²SCAN-D4": 214.4, "ωB97M(2)": 246.7, "CCSD(T)": 242.0}, {"member": "Sb(iBu)Cl2 (Z = Cl)", "note": "It's within the check.", "ωB97M-V": 239.1, "PBE0-D3(BJ)": 233.6, "r²SCAN-D4": 217.1, "ωB97M(2)": 248.7, "CCSD(T)": 244.9}], "agreement": {"margin": 4.0, "all methods": {"on_each_member's_sign": {"agree": 4, "disagree": 0}, "on_each_pair's_order": {"agree": 3, "disagree": 0, "too_close_to_tell": 3}}, "PBE0-D3(BJ) against ωB97M-V": {"on_each_member's_sign": {"agree": 4, "disagree": 0}, "on_each_pair's_order": {"agree": 3, "disagree": 0, "too_close_to_tell": 3}, "mean_difference": -5.9, "mean_absolute_difference_as_percent_of_the_mean_size": 2.5, "mean_absolute_difference_in_changes_between_members_as_percent_of_their_mean_size": 29.3}, "r²SCAN-D4 against ωB97M-V": {"on_each_member's_sign": {"agree": 4, "disagree": 0}, "on_each_pair's_order": {"agree": 3, "disagree": 0, "too_close_to_tell": 3}, "mean_difference": -22.8, "mean_absolute_difference_as_percent_of_the_mean_size": 9.7, "mean_absolute_difference_in_changes_between_members_as_percent_of_their_mean_size": 30.8}, "ωB97M(2) against ωB97M-V": {"on_each_member's_sign": {"agree": 4, "disagree": 0}, "on_each_pair's_order": {"agree": 3, "disagree": 0, "too_close_to_tell": 3}, "mean_difference": 8.62, "mean_absolute_difference_as_percent_of_the_mean_size": 3.7, "mean_absolute_difference_in_changes_between_members_as_percent_of_their_mean_size": 17.1}, "CCSD(T) against ωB97M-V": {"on_each_member's_sign": {"agree": 4, "disagree": 0}, "on_each_pair's_order": {"agree": 3, "disagree": 0, "too_close_to_tell": 3}, "mean_difference": 4.28, "mean_absolute_difference_as_percent_of_the_mean_size": 1.8, "mean_absolute_difference_in_changes_between_members_as_percent_of_their_mean_size": 23.6}}}, {"quantity": "the length of the bond that breaks, in Å", "methods_and_checks": ["Relaxed in PBE0-D3(BJ), in the DFT code. On 33 measured gas-phase bond lengths, PBE0-D3(BJ) is off by a mean of 0.009 Å (0.5%), and passes the marks that were set beforehand."], "members": [{"member": "SbH2(iBu) (Z = H)", "PBE0-D3(BJ)": 2.173}, {"member": "SbMe2(iBu) (Z = Me)", "PBE0-D3(BJ)": 2.169}, {"member": "Sb(iBu)3 (Z = iBu, isobutyl)", "PBE0-D3(BJ)": 2.18}, {"member": "Sb(iBu)Cl2 (Z = Cl)", "PBE0-D3(BJ)": 2.152}]}]}